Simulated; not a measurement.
{"property": "capture of carriers at a defect's level", "host": "β-Si₃N₄", "formula": "Si3N4", "space_group": "P6_3/m", "defect": "B on a site of Si next to Hf on a site of Si", "symbol": "B_Si–Hf_Si", "level": "(0/-1)", "series": ["Capture at the levels of B_Si–Hf_Si in β-Si₃N₄", "Capture at the (0/-1) level of B_Si in β-Si₃N₄, alone and with a neighbouring defect", "Capture at the (0/-1) level of Hf_Si in β-Si₃N₄, alone and with a neighbouring defect"], "method": "Every value is calculated by DFT, and not measured, in our plane-wave PAW DFT code. Each is under its method's name: the screened hybrid HSE06; DD-r²SCAN, which is r²SCAN with a share of 1/ε∞ = 0.248 of unscreened exact exchange; the middle-range hybrid HISS; or plain r²SCAN, whose gap is too narrow. The cell has 168 sites, on r²SCAN's lattice, with one mean-value k-point and smooth cutoffs centred on 480 eV (HSE06 and HISS) and 510 eV (DD-r²SCAN and r²SCAN). Each charge's start came from a search of many sites, shapes and spins in r²SCAN and HSE06, on an earlier build. HSE06 relaxed those starts. To find two states that a downhill path joins, one charge's structure is then given the other charge and relaxed. Each method relaxed both states at those spins, and followed each along the line through the minima, with closed shells kept unpolarised. Lower electronic states were searched for at both minima's structures, and not at the other points. The points take a looser SCF tolerance than the default, which moved a test's energy by under 0.2 meV. Where the carrier leaves its orbital on the defect, the difference of the two curves is extended as a straight line. Levels have Kumagai and Oba's correction (Phys. Rev. B 89, 195205), and count from that method's own band edges. The ions beyond the cell are added, as a second vibration that a point charge displaces, to the relaxation energies, Huang–Rhys factors, light, barriers and cross-sections. Cross-sections follow Alkauskas, Yan and Van de Walle (Phys. Rev. B 90, 075202), on each method's anharmonic curves. All take HSE06's electron–phonon coupling with the bands within 26 meV of the edge, uncorrected for the cell's charge, and a point charge's Sommerfeld factor at HSE06's harmonic mean mass. That analysis is by our own code. There is no spin–orbit coupling, dispersion term, vibrational entropy or narrowing of the gap by vibrations.", "lab_check": {"result": "This kind missed most of the marks that were set before it was compared with measurements. Only its levels passed. The figures are HSE06's, mostly for Si, Ge and GaN, and no gate oxide or silicon nitride was checked.", "levels": "Passed in HSE06 and DD-r²SCAN, and missed in the other two. 55 of 57 were found, and missed by 0.13 eV on average (10% of the gap), and by up to 0.67. DD-r²SCAN's missed by 0.13, HISS's by 0.18 and r²SCAN's by 0.28. Differences within a host missed by 0.14 eV, which is 90% of their mean size, though those over 0.2 eV had the right sign in 93% of pairs. The only three in oxides (Ga₂O₃ and ZnO) were all about 0.4 eV too shallow (34 to 71% of their depth). HSE06's gaps of GaN and AlN are 8% too narrow, and the other hybrids' 5 to 16% too wide. Oxides' gaps may be further off.", "relaxation_energies": "Missed. 20 were too large by 0.17 eV on average (53% of the measured mean), as an offset and not a factor, and the other hybrids' were larger still. In GaN about 0.07 eV of that comes from how the measured ones are defined. Changes within a host were good to 28%, and those over 0.1 eV had the right sign in 96% of pairs. Ten phonon energies were 37% too low, largely as they leave out the ions beyond the cell.", "light": "Missed. All 16 energies were too low, by 0.45 eV on average (17%; DD-r²SCAN's missed by 12% and HISS's by 11%) and by up to 1.3 in ZnO, though changes over 0.2 eV within a host all had the right sign. Ten widths in GaN were within 11% on average, but their order was unreliable.", "cross_sections": "Missed badly. 30 of 44 got a value. The 16 that release under three times their relaxation energy were off by a median factor of 10, and by up to 10⁵. The other 14 were off by a median factor of about 6,000, and by up to 10¹⁰ or more, nearly all too low, as were all 7 at attractive centres.", "barriers": "Missed. The cross-sections' own had a value for only 11, which missed by 0.02 eV on average, or as much as their size. Of the 16 classical barriers on the curves, 8 were under 0.1 eV, and the rest were 0.12 to 2.3 eV. So a high barrier or a small cross-section here doesn't show that the real capture is slow."}, "known_error": "A random sample, of 69 levels of 25 defects, was repeated in HSE06 in a cell about twice as large, at one k-point. In gaps over 2 eV the levels moved by 0.3% of the gap on average, the relaxation energies by 1.5% of their mean and the barriers by 5% of theirs. In narrower gaps those were 1.3%, 7% and 27%, the last mostly in a few cases. Cross-sections typically moved under twofold, but at worst by over 10⁵ (in Ge). By the later, fuller set of those repeats, about one in nine distances between the minima, and one in seven Huang–Rhys factors, moved by 10% or more. Searching 26 crossings in all coordinates changed their barriers by about 20% of their mean, and lowered 5 by over 0.1 eV. In a small cell, VASP's HSE06 repeated 172 sums of the two relaxation energies to 0.3% of their mean in the wider gaps, and to 0.5% in the narrower. In one more it ended in another electronic state, and was 55% higher. A barrier that rests on an extended curve is rough. Searching 61 defects again, with three times the random moves, found a lower state at 7 of their 183 stable charges (4%).", "definitions": "Q is the mass-weighted distance along the straight line from the higher charge's minimum (x = 0) to the lower's (x = 1). A charge's relaxation energy is its energy at the other's structure above its own minimum. Its phonon energy is from the cell's curvature along Q about that minimum, and its Huang–Rhys factor counts the phonons in its relaxation. A barrier on the curves is the least classical energy at which the two states meet, with the carrier at its band's edge. Tunnelling or a crossing off the line can make a real activation energy far lower, and a repulsive centre's field adds to it. Marcus's is (released − λ)²/4λ, for the mean relaxation energy λ, where the two are within twofold. A capture is inverted if it releases more than the final charge's relaxation energy. Light's energies are vertical ones, between the level and that band's edge. They're given where they lie in the gap and both charges keep the carrier on the defect, and don't show that it glows. A width is at half height, for a Gaussian. It takes one vibration along the line for all those in the cell, and so is narrower than they would give wherever soft and stiff ones both take part. A cross-section is for direct capture by many phonons alone, into one final structure, and is the coefficient over √(3kT/m), with the density-of-states mass. It leaves out capture through excited or hydrogen-like states, other vibrations, Auger capture and light, so a real one can be far larger. The carrier is taken to be in its band, though many oxides trap holes by themselves. A host's atom between the sites, with an empty site beside it, has sometimes just swung aside by about 1 Å, with its bonds whole. A small v is a vacancy.", "band_gap_eV": {"HSE06": 5.77, "DD-r²SCAN": 6.95, "HISS": 6.62, "r²SCAN": 4.99}, "level_above_valence_band_eV": {"HSE06": 0.9, "DD-r²SCAN": 1.45, "HISS": 1.32, "r²SCAN": 0.42}, "distance_between_the_minima_u½Å": {"HSE06": 1.15, "DD-r²SCAN": 1.24, "HISS": 1.27, "r²SCAN": 0.99}, "longest_move_of_an_atom_Å": {"HSE06": 0.11, "DD-r²SCAN": 0.12, "HISS": 0.12, "r²SCAN": 0.1}, "part_of_each_relaxation_energy_from_ions_beyond_the_cell_eV": 0.21, "states": [{"charge": 0, "net_spin_μB": 1, "structure_in_HSE06": "One Hf lies on a 4-fold site of Si, with 5 N at 1.98 to 2.63 Å. One B lies on a 4-fold site of Si, with 4 N at 1.56 to 1.69 Å. Those two atoms are 2.92 Å apart.", "relaxation_is_a_rough_one_from_an_extended_curve_in": "r²SCAN", "relaxation_energy_eV": {"HSE06": 0.69, "DD-r²SCAN": 0.81, "HISS": 0.87, "r²SCAN": 0.52}, "phonon_energy_meV": {"HSE06": 57, "DD-r²SCAN": 58, "HISS": 58, "r²SCAN": 53}, "Huang_Rhys_factor": {"HSE06": 10.0, "DD-r²SCAN": 12.0, "HISS": 13.0, "r²SCAN": 7.5}}, {"charge": -1, "net_spin_μB": 0, "structure_in_HSE06": "One Hf lies 0.30 Å from a 4-fold site of Si, with 5 N at 1.96 to 2.60 Å. One B lies on a 4-fold site of Si, with 4 N at 1.52 to 1.76 Å. Those two atoms are 2.84 Å apart.", "relaxation_energy_eV": {"HSE06": 0.82, "DD-r²SCAN": 0.91, "HISS": 0.96, "r²SCAN": 0.68}, "phonon_energy_meV": {"HSE06": 64, "DD-r²SCAN": 64, "HISS": 64, "r²SCAN": 64}, "Huang_Rhys_factor": {"HSE06": 11.0, "DD-r²SCAN": 13.0, "HISS": 13.0, "r²SCAN": 8.9}}], "electron_capture": {"reaction": "B_Si–Hf_Si(0) + e⁻ → B_Si–Hf_Si(-1)", "centre": "neutral", "energy_released_eV": {"HSE06": 4.87, "DD-r²SCAN": 5.5, "HISS": 5.3, "r²SCAN": 4.56}, "barrier_on_the_curves_eV": {"HSE06": "over 2.5", "DD-r²SCAN": "over 2.5", "HISS": "over 2.5", "r²SCAN": "over 2.5"}, "Marcus's_barrier_eV": {"HSE06": "over 2.5", "DD-r²SCAN": "over 2.5", "HISS": "over 2.5", "r²SCAN": "over 2.5"}, "emitted_light_eV": {"HSE06": 4.05, "DD-r²SCAN": 4.58, "HISS": 4.34, "r²SCAN": 3.89}, "its_width_at_0_K_eV": {"HSE06": 0.61, "DD-r²SCAN": 0.63, "HISS": 0.64, "r²SCAN": 0.58}, "absorbed_light_that_frees_the_carrier_eV": {"HSE06": 5.56, "DD-r²SCAN": 6.31, "HISS": 6.17}, "doubts_on_the_cross_section": "In HSE06 the capture releases over three times its relaxation energy, where one vibration gives far too little, and other routes usually take over. The coupling along the line is very weak, as it is where symmetry forbids it, so other vibrations, or a band just past the edge, may carry the capture.", "direct_multiphonon_cross_section_at_300_K_cm²": {"HSE06": "under 1e-24", "DD-r²SCAN": "under 1e-24", "HISS": "under 1e-24", "r²SCAN": "under 1e-24"}, "in_HSE06": {"coupling_eV_per_u½Å": 0.0007, "coupling_taken_at": "B_Si–Hf_Si(-1)", "Sommerfeld_factor_at_300_K": 1.0}}, "hole_capture": {"reaction": "B_Si–Hf_Si(-1) + h⁺ → B_Si–Hf_Si(0)", "centre": "attractive", "energy_released_eV": {"HSE06": 0.9, "DD-r²SCAN": 1.45, "HISS": 1.32, "r²SCAN": 0.42}, "barrier_rests_on_an_extended_curve_in": "HSE06, DD-r²SCAN, HISS and r²SCAN", "barrier_on_the_curves_eV": {"HSE06": 0.02, "HISS": 0.07, "r²SCAN": 0.0}, "Marcus's_barrier_eV": {"HSE06": 0.01, "DD-r²SCAN": 0.1, "HISS": 0.05, "r²SCAN": 0.01}, "emitted_light_eV": {"HSE06": 0.21, "DD-r²SCAN": 0.65, "HISS": 0.46}, "absorbed_light_that_frees_the_carrier_eV": {"HSE06": 1.72, "DD-r²SCAN": 2.37, "HISS": 2.29, "r²SCAN": 1.1}, "doubts_on_the_cross_section": "A value over 4.2e-14 cm² passes what s-wave scattering allows at 300 K, so it only shows that the capture is very fast.", "direct_multiphonon_cross_section_at_300_K_cm²": {"HSE06": 1.1e-13, "DD-r²SCAN": 1.4e-14, "HISS": 5.3e-14, "r²SCAN": 1.1e-13}, "its_range_among_the_hybrids_in_decades": 0.9, "in_HSE06": {"coupling_eV_per_u½Å": 0.048, "coupling_taken_at": "B_Si–Hf_Si(0)", "Sommerfeld_factor_at_300_K": 21.0, "coefficient_at_300_K_cm³_per_s": 1.3e-06, "cross_section_cm²": {"150 K": 2.2e-13, "450 K": 7.7e-14}, "its_activation_energy_near_300_K_eV": -0.02}}, "agreement_between_methods": {"the_level_lies": {"in the gap's lower half": "HSE06, DD-r²SCAN, HISS and r²SCAN"}, "the_lower_barrier_on_the_curves_is": {"the hole's": "HSE06, DD-r²SCAN, HISS and r²SCAN"}, "the_electron's_capture_is": {"inverted": "HSE06, DD-r²SCAN, HISS and r²SCAN"}, "the_hole's_capture_is": {"inverted": "HSE06, DD-r²SCAN and HISS", "not inverted": "r²SCAN"}, "range_of_λ_among_the_hybrids_as_percent_of_its_mean": 19}, "atoms_in_HSE06": {"orbital_that_takes_the_carrier": "By Löwdin's projections at x = 0.5 and one k-point, which can make like atoms differ, it has 55% on N3 (mostly p), 8% on N8 (mostly p), 8% on N9 (mostly p) and 5% on N1 (mostly p), and 4% on the half of the atoms that is furthest from the defect.", "bonds_and_near_distances_that_change_most_Å_from_0_to_-1": ["Si1–N3 1.757 → 1.674", "N3–Hf1 2.046 → 1.963", "N4–B1 1.687 → 1.758", "N3–B1 1.585 → 1.518", "Si1–N11 1.724 → 1.750", "Si1–N10 1.724 → 1.750"], "columns": "atom | place at x = 0, in Å from the defect's middle | move to x = 1, in Å | moments at x = 0 and 1, in μB | Bader charges likewise", "nearest_atoms": ["Hf1 | 0.49 -1.38 0.00 | -0.01 0.03 0.00 | 0.02 0.00 | 2.47 2.46", "B1 | -0.49 1.38 0.00 | 0.09 -0.02 0.00 | 0.02 0.00 | 2.26 2.25", "N1 | -0.55 2.16 1.35 | 0.01 0.00 0.01 | 0.04 0.00 | -2.31 -2.33", "N2 | -0.55 2.16 -1.35 | 0.01 0.00 -0.01 | 0.04 0.00 | -2.31 -2.33", "N3 | 0.90 0.63 0.00 | 0.00 -0.05 0.00 | 0.60 0.00 | -1.65 -2.14", "N4 | -1.65 0.14 0.00 | -0.01 -0.02 0.00 | 0.00 0.00 | -2.29 -2.28", "N5 | -0.22 -2.12 -1.69 | -0.01 0.03 -0.02 | 0.01 0.00 | -2.20 -2.23", "N6 | -0.22 -2.12 1.69 | -0.01 0.03 0.02 | 0.01 0.00 | -2.20 -2.23", "N7 | 2.35 -2.23 0.00 | 0.00 -0.01 0.00 | 0.00 0.00 | -2.22 -2.23", "Si1 | 2.61 1.04 0.01 | -0.09 -0.05 0.00 | 0.04 0.00 | 3.19 3.19", "N8 | 0.92 0.16 -2.78 | 0.00 0.01 -0.11 | 0.07 0.00 | -2.34 -2.39", "N9 | 0.92 0.17 2.79 | 0.00 0.01 0.11 | 0.07 0.00 | -2.34 -2.39", "N10 | 3.36 0.45 -1.43 | -0.01 -0.01 -0.01 | 0.01 0.00 | -2.39 -2.40", "N11 | 3.36 0.45 1.45 | -0.01 -0.01 0.01 | 0.01 0.00 | -2.39 -2.40"]}, "curves_in_HSE06": {"columns": "x | Q in u½Å | the cell's energy in eV above its own minimum, of B_Si–Hf_Si(0) | of B_Si–Hf_Si(-1). Brackets mark a point that the curve leaves out, as one charge's electrons are changing their state there or before it, and a dash one that wasn't obtained.", "points": ["-2.29 | -2.63 | 2.592 | 5.954", "-1.67 | -1.92 | 1.395 | 4.040", "-1.09 | -1.25 | 0.598 | 2.540", "-0.53 | -0.61 | 0.141 | 1.396", "0.00 | 0.00 | 0.000 | 0.612", "0.25 | 0.29 | 0.032 | 0.348", "0.50 | 0.58 | 0.125 | 0.157", "0.75 | 0.86 | 0.277 | 0.040", "1.00 | 1.15 | 0.480 | 0.000", "1.47 | 1.69 | (0.820) | 0.146", "1.95 | 2.25 | – | 0.609", "2.43 | 2.80 | – | 1.410", "2.92 | 3.36 | – | 2.612"]}, "host_crystal": {"primitive_cell_Å": ["0.0000 0.0000 -2.9061", "3.8027 -6.5865 0.0000", "-7.6055 0.0000 0.0000"], "supercell_matrix": [[0, 2, 1], [0, 1, -1], [-4, -1, 0]], "nearest_image_Å": 13.2, "means_over_directions_in_r²SCAN": {"optical_permittivity": 4.02, "static_permittivity": 7.75, "mean_longitudinal_optical_phonon_meV": 130}, "masses_of_one_band_and_valley_in_HSE06": {"electron": {"density_of_states": 0.71, "harmonic_mean": 0.47}, "hole": {"density_of_states": 1.0, "harmonic_mean": 0.96}}}, "run_times": ["HSE06 relaxation and search for lower electronic states in our DFT code, 3 runs (168 atoms): 19 to 23 s each on one H100.", "HSE06 in our DFT code: both charges' relaxations, the points of both curves, and the searches for lower electronic states (168 atoms): 135 s on one H100.", "HSE06 relaxation of the perfect supercell, and band edges in the primitive cell, in our DFT code (168 atoms): 27 s on one H200.", "HSE06 electron–phonon couplings with the band edges in our DFT code (168 atoms): 96 s on one H100.", "DD-r²SCAN in our DFT code: both charges' relaxations, the points of both curves, and the searches for lower electronic states (168 atoms): 150 s on one H100.", "DD-r²SCAN relaxation of the perfect supercell, and band edges in the primitive cell, in our DFT code (168 atoms): 17 s on one H200.", "HISS in our DFT code: both charges' relaxations, the points of both curves, and the searches for lower electronic states (168 atoms): 216 s on one H100.", "HISS relaxation of the perfect supercell, and band edges in the primitive cell, in our DFT code (168 atoms): 37 s on one H200.", "r²SCAN in our DFT code: both charges' relaxations, the points of both curves, and the searches for lower electronic states (168 atoms): 509 s on 32 vCPUs (AMD EPYC 9755).", "r²SCAN relaxation of the perfect supercell, and band edges in the primitive cell, in our DFT code (168 atoms): 12 s on 32 vCPUs (AMD EPYC)."]}